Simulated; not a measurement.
{"formula": "Rb3AuHCl", "space_group": "P2_1/m", "property": "Bader charges", "method": {"name": "r²SCAN+rVV10, with Bader's analysis of the density", "program": "our DFT code", "known_error": "In our tests on over 100 crystals, our DFT code's and VASP's mean charges of an element differed by 0.01 e in the median, and by about 0.3 e at most, in perchlorates, where our DFT code's match a calculation with all the electrons."}, "notes": ["A Bader charge is not an oxidation state: in a salt it's usually smaller, and in an alloy it also counts how the atoms share the space.", "Our own script averages the atoms' charges, and gives any maximum of the density on a bond between two like atoms of a non-metal or metalloid to those atoms.", "The values leave out spin–orbit coupling.", "The remaining notes are on the crystal's structure and ground state.", "In our tests on compounds of Rh, Ir, Pd, Pt or Au with oxygen or a halogen, the gap in r²SCAN+rVV10 was typically 30 to 50% narrower than HSE06's, which may itself be too wide."], "structure": {"cell": {"a": 7.912, "b": 4.504, "c": 11.734, "beta": 102.14}, "sites": [["Rb", "2e", 0.0433, 0.25, 0.1706], ["Rb", "2e", 0.2193, 0.25, 0.5185], ["Rb", "2e", 0.5632, 0.25, 0.174], ["Au", "2e", 0.6491, 0.25, 0.6784], ["H", "2e", 0.8724, 0.25, 0.3596], ["Cl", "2e", 0.2372, 0.25, 0.9508]], "relaxed_in": "r²SCAN+rVV10", "starting_structure": "a calculated one from the Alexandria database"}, "values": {"mean_charges_e": {"Rb": 0.8, "Au": -0.8, "H": -0.76, "Cl": -0.85}, "mean_basin_volumes_Å3": {"Rb": 29.7, "Au": 51.2, "H": 21.9, "Cl": 40.0}}, "ground_state": {"method": "r²SCAN+rVV10", "program": "our DFT code", "energy_above_hull_meV_per_atom": 59, "magnetic_order": "none"}, "run_times": {"this_property": ["Our DFT code, r²SCAN+rVV10 single point with Bader charges (12 atoms, 96 k-points): 15 s on 16 vCPUs (Intel Xeon)."]}}